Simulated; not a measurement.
{"formula": "Y3IrGa5", "space_group": "P-62m", "property": "Mössbauer parameters", "of": {"nucleus": "193Ir"}, "method": {"name": "r²SCAN", "program": "dft", "known_error": "These runs use's own PAW data, which differ from the ground state's."}, "notes": ["Spin–orbit coupling is left out, which can move the gradients at and beside Ir. In our tests it moved some heavy elements' by next to nothing, and Bi's in Bi₂Se₃ by over half.", "The line was fitted to shifts from −2.26 to +0.26 mm/s, so one outside that range may be further off."], "values": {"sites": {"Ir": {"isomer_shift_mm_per_s": 0.38, "quadrupole_splitting_mm_per_s": -0.76, "Vzz_1e21_V_per_m2": -4.91, "asymmetry": 0, "Vzz_axis": "along c"}}}, "structure": {"cell": {"a": 6.921, "c": 4.271}, "sites": [["Y", "3f", 0.4132, 0, 0], ["Ir", "1a", 0, 0, 0], ["Ga", "2d", "1/3", "2/3", 0.5], ["Ga", "3g", 0.766, 0, 0.5]], "relaxed_in": "r²SCAN", "starting_structure": "a guess, made by putting other elements into another crystal's structure, and relaxing or resizing it with learned potentials"}, "ground_state": {"method": "r²SCAN", "program": "dft", "energy_above_hull_meV_per_atom": 0, "magnetic_order": "none"}, "notes_on_the_results": {"notes": ["The parameters are for atoms at rest. Velocities are for the γ ray of 73 keV. The splitting has the sign of eQVzz, for the ground level's tabulated quadrupole moment Q of +751 mb (Stone, IAEA, INDC(NDS)-0833, 2021).", "By Löwdin's projections in the DFT code, Ir's d orbitals hold 8.06 electrons, and dxy + dx²−y² − (dxz + dyz)/2 − dz² is +0.15, with z along the axis of Vzz. These counts move charge from anions to cations, so they compare only between sites with like neighbours, and to about 0.03 electron. A positive imbalance makes Vzz more positive, but uneven p orbitals, which aren't counted, often outweigh it.", "The isomer shift is against Ir metal, from the density at the nucleus by a straight line that is fitted to the measured shifts of 7 sites. So few sites make the known error itself unsure, and five of them are complex ions, which we calculated in salts of our own choice."]}, "run_times": {"this_property": ["r²SCAN single point with electric field gradients (9 atoms, 2,736 k-points): 70 s on 4 vCPUs (Intel Xeon).", "r²SCAN single point with electric field gradients on a coarser k-mesh as a check (9 atoms, 1,215 k-points): 33 s on 4 vCPUs (Intel Xeon).", "r²SCAN single point (9 atoms, 588 k-points): 35 s on 4 vCPUs (Intel Xeon).", "Together these used 9.2 vCPU-minutes."]}}